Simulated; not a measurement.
{"formula": "GaS", "space_group": "P6_3/mmc", "property": "large polarons", "method": {"name": "r²SCAN+rVV10, by Fröhlich's model and Feynman's solution of it, from the band masses, the Born charges and the vibrations at Γ, with the response to a field in r²SCAN", "program": "dft", "known_error": "In our tests on six simple semiconductors and halides, the electrons' coupling lay within 20% of the value that follows from measurements in five (listed by Devreese, arXiv:cond-mat/0004497) and was half of it in CuCl (whose measured phonon we took from memory), and holes, edges of d or f bands and compounds of Pb, Bi or Po weren't tested."}, "notes": ["Masses are in electron masses, at the polar phonons' energy from each band edge, and α is the Fröhlich coupling. The model leaves out short-range forces, which can trap a carrier whatever its α.", "The remaining notes are on the crystal's structure and ground state.", "The gap in r²SCAN+rVV10 is typically 20 to 30% too narrow, by our tests."], "structure": {"cell": {"a": 3.579, "c": 15.565}, "sites": [["Ga", "4f", "1/3", "2/3", 0.1717], ["S", "4f", "1/3", "2/3", 0.6029]], "relaxed_in": "r²SCAN+rVV10", "starting_structure": "a measured one from the Crystallography Open Database"}, "values": {"electron_frohlich_coupling": 0.645, "electron_polaron_binding_meV": 28, "electron_polaron_mass_m_e": 0.65, "hole_frohlich_coupling": 0.753, "hole_polaron_binding_meV": 33, "hole_polaron_mass_m_e": 0.64, "mean_longitudinal_polar_phonon_meV": 43}, "ground_state": {"method": "r²SCAN+rVV10", "program": "dft", "energy_above_hull_meV_per_atom": 0, "magnetic_order": "none"}, "notes_on_the_results": {"notes": ["ε∞ is 5.86 and ε₀ is 8.03, and 1/ε∞ − 1/ε₀, as a mean over directions, is 0.0439. The longitudinal polar modes that screen most lie at about 43 meV.", "Electrons, at M: the conductivity mass is 0.56, and α uses ⟨√m⟩² = 0.69. Summed over the polar modes, α is 0.64, and with a mean phonon of 43 meV the length √(ħ/2mω) is 11.3 Å. The polaron is bound by 28.2 meV, and its mass is 0.65. With the band's anisotropy, the coupling is taken to add to the polaron's mass as α = 0.85 would in a round band. By direction and band, the masses run from about 0.26 to 2.3 or more, so one mass stands for them only roughly. Another valley, 0.14 eV further from the gap, is left out.", "Holes, at Γ: the conductivity mass is 0.52, and α uses ⟨√m⟩² = 0.84. Summed over the polar modes, α is 0.75, and with a mean phonon of 44 meV the length √(ħ/2mω) is 10.2 Å. The polaron is bound by 33.3 meV, and its mass is 0.64. With the band's anisotropy, the coupling is taken to add to the polaron's mass as α = 1.19 would in a round band. By direction and band, the masses run from about 0.18 to 2.8 or more, so one mass stands for them only roughly."]}, "run_times": {"this_property": ["r²SCAN+rVV10 finite-difference Γ-point phonons with their ground state (8 atoms, 128 k-points): 35 s on 16 vCPUs (Intel Xeon).", "r²SCAN DFPT permittivity and Born charges with their ground state (8 atoms, 128 k-points, 128-point k-mesh for the field's response in a reduced basis): 49 s on 16 vCPUs (Intel Xeon).", "r²SCAN+rVV10 single point with band energies, 5 runs (8 atoms, 98 k-points): from 5 s (bands at 49 k-points) to 7 s (bands at 3 k-points) on 4 vCPUs, summing to 29 s.", "Together these used 24 vCPU-minutes."]}}